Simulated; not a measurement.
{"formula": "K2MnP2O7", "space_group": "P2_1/c", "property": "Bader charges", "method": {"name": "r²SCAN+U (U = 1.7 eV on Mn), with Bader's analysis of the density", "program": "our DFT code", "known_error": "In our tests on over 100 crystals, our DFT code's and VASP's mean charges of an element differed by 0.01 e in the median, and by about 0.3 e at most, in perchlorates, where our DFT code's match a calculation with all the electrons."}, "notes": ["A Bader charge is not an oxidation state: in a salt it's usually smaller, and in an alloy it also counts how the atoms share the space.", "Our own script averages the atoms' charges, and gives any maximum of the density on a bond between two like atoms of a non-metal or metalloid to those atoms.", "The remaining notes are on the crystal's structure and ground state.", "In our tests on oxides of divalent Mn or Ni, the gap in r²SCAN with a U was mostly too narrow, by up to 1.8 eV.", "r²SCAN+U can choose the wrong magnetic order, or give one to a crystal that really has none."], "values": {"mean_charges_e": {"K": 0.87, "Mn": 1.64, "P": 3.85, "O": -1.58}, "mean_basin_volumes_Å3": {"K": 18.5, "Mn": 10.2, "P": 2.9, "O": 15.6}}, "structure": {"cell": {"a": 9.573, "b": 5.532, "c": 13.832, "beta": 117.54}, "sites": [["K", "4e", 0.0063, 0.2318, 0.1352], ["K", "4e", 0.4643, 0.2249, 0.322], ["Mn", "4e", 0.2683, 0.2409, 0.5196], ["P", "4e", 0.1687, 0.7405, 0.1388], ["P", "4e", 0.3277, 0.7224, 0.3799], ["O", "4e", 0.0086, 0.2299, 0.4314], ["O", "4e", 0.1854, 0.7004, 0.7598], ["O", "4e", 0.2455, 0.5449, 0.614], ["O", "4e", 0.2508, 0.5011, 0.146], ["O", "4e", 0.283, 0.0311, 0.8984], ["O", "4e", 0.3127, 0.5898, 0.9539], ["O", "4e", 0.4789, 0.7322, 0.3699]], "relaxed_in": "r²SCAN+U (U = 1.7 eV on Mn)", "starting_structure": "a calculated one from the Materials Project"}, "ground_state": {"method": "r²SCAN+U", "program": "our DFT code", "energy_above_hull_meV_per_atom": 0, "magnetic_order": "antiferromagnetic"}, "run_times": {"this_property": ["Our DFT code, r²SCAN+U single point with Bader charges (48 atoms, 80 k-points, spin-polarised): 3.9 min on 16 vCPUs (AMD EPYC)."]}}